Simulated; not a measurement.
{"material": "amorphous Zr₀.₆Si₀.₄O₁.₇₁N₀.₁₉ on GaN", "family": "amorphous insulators on GaN and silicon carbide", "design": {"channel": "GaN", "host": "Zr", "guest": "Si", "share": 0.4, "nitrogen": 0.1}, "what": "one periodic stack of amorphous Zr₀.₆Si₀.₄O₁.₇₁N₀.₁₉ and GaN(0001), with two interfaces", "formula": "Ga120Zr24H18N128O77Si16", "method": "Quenched from the melt with the learned potential PET-MAD, and partly relaxed in r²SCAN with the channel's inner planes held. The barriers use this stack's line-up, HSE06 edges for the channel, and dielectric-dependent PBE0 edges for the vibrating glass. The channel is two mirrored halves, whose backs are capped with hydrogen and face each other across a gap.", "check_against_measurements": {"summary": "Barriers for holes were compared with 18 photoemission values from three groups, mostly of simple oxides on GaN. A change of insulator within one group's values was 0.63 eV off, against 1.03 eV for predicting no change, but among the metal oxides alone it was hardly better than predicting no change. Barriers for electrons failed the same check (1.6 eV off, no better than no change), and oxynitrides, the interface's own dipole and the other properties are unchecked.", "properties": {"barrier for holes": {"bar": "missed, with an error in a change of 0.63 eV, where 0.5 was allowed and predicting no change gives 1.03", "least_change_taken_as_resolved": "0.65 eV"}}, "failed": {"barrier for electrons": "an error in a change of 1.63 eV, against a bar of 0.50 and 1.60 for predicting no change"}}, "known_limit": "Against 12 measured cases on GaN and SiC, ten of this method's conduction edges were within about 0.8 eV, as often high as low. MgO's was about 3 eV too low, and that of an oxide of Al and Ti 1.5 eV too high. So a change in the barrier for electrons between insulators was no better than predicting none.", "caveats": ["By our own rule, a cell is partly crystallised if its cations' strongest Bragg peak is over half a perfect crystal's. Glassy ones have 0.15 to 0.4 of it, and some lie between.", "The hybrid's gaps of these glasses can miss those of real films by about 2 eV either way. Silica's is 9.9 eV against a measured 8.9 (Afanas'ev and Stesmans, 2000), and MgO's barriers on GaN are 2.3 eV for holes and 0.1 for electrons, against a measured 1.2 and 2.8 (Supardan and colleagues, 2019)."], "against_photoemission": "This very pair wasn't compared. In the check's ZrO₂ on GaN, the insulator's conduction edge over the channel's valence edge is 0.32 eV below one group's measured value, and the barrier for holes is 0.75 eV above one group's measured value. Nitrogen moves the valence edge, and this design may miss by another amount.", "quench_ps": 13.8, "partly_crystallised": false, "strongest_bragg_peak_of_the_cations": 0.221, "barriers_ev": {"electrons": 1.506, "holes": 1.392}, "r2scan_gap_at_one_k_point_ev": 1.849, "largest_force_left_ev_angstrom": 0.176, "structure_from_learned_potential": {"lattice_angstrom": [[9.567, 5.524, 0.0], [-9.567, 5.524, 0.0], [0.0, 0.0, 46.557]], "sites_fractional": [["Ga", 0.9919, 0.4945, 0.6024], ["Ga", 0.1665, 0.8328, 0.5936], ["Ga", 0.9919, 0.9863, 0.6048], ["Ga", 0.1611, 0.3274, 0.6037], ["Ga", 0.3346, 0.671, 0.6026], ["Ga", 0.3415, 0.1543, 0.6056], ["Ga", 0.4963, 0.5063, 0.6057], ["Ga", 0.668, 0.8422, 0.6021], ["Ga", 0.4926, 0.0119, 0.6049], ["Ga", 0.6632, 0.3412, 0.6033], ["Ga", 0.838, 0.691, 0.6054], ["Ga", 0.8269, 0.1699, 0.601], ["N", 0.1634, 0.6622, 0.5899], ["N", 0.329, 0.9949, 0.5845], ["N", 0.1672, 0.1573, 0.5927], ["N", 0.328, 0.4993, 0.5898], ["N", 0.5011, 0.8449, 0.5899], ["N", 0.4932, 0.3368, 0.5908], ["N", 0.6629, 0.6708, 0.5898], ["N", 0.8344, 0.0044, 0.5887], ["N", 0.6607, 0.1738, 0.5885], ["N", 0.8327, 0.5135, 0.5903], ["N", 0.0032, 0.8337, 0.5856], ["N", 0.9985, 0.3335, 0.5877], ["Ga", 0.1662, 0.6639, 0.5463], ["Ga", 0.3348, 0.0015, 0.5445], ["Ga", 0.1671, 0.1641, 0.5489], ["Ga", 0.3329, 0.4991, 0.5477], ["Ga", 0.5008, 0.8363, 0.5476], ["Ga", 0.4988, 0.3339, 0.5482], ["Ga", 0.6661, 0.6664, 0.5477], ["Ga", 0.8338, 0.0006, 0.547], ["Ga", 0.6654, 0.1676, 0.5471], ["Ga", 0.8329, 0.5025, 0.548], ["Ga", 0.9983, 0.8331, 0.545], ["Ga", 0.0001, 0.333, 0.5466], ["N", 0.0, 0.5, 0.5331], ["N", 0.1667, 0.8333, 0.5331], ["N", 0.0, 0.0, 0.5331], ["N", 0.1667, 0.3333, 0.5331], ["N", 0.3333, 0.6667, 0.5331], ["N", 0.3333, 0.1667, 0.5331], ["N", 0.5, 0.5, 0.5331], ["N", 0.6667, 0.8333, 0.5331], ["N", 0.5, 0.0, 0.5331], ["N", 0.6667, 0.3333, 0.5331], ["N", 0.8333, 0.6667, 0.5331], ["N", 0.8333, 0.1667, 0.5331], ["Ga", 0.0, 0.5, 0.4911], ["Ga", 0.1667, 0.8333, 0.4911], ["Ga", 0.0, 0.0, 0.4911], ["Ga", 0.1667, 0.3333, 0.4911], ["Ga", 0.3333, 0.6667, 0.4911], ["Ga", 0.3333, 0.1667, 0.4911], ["Ga", 0.5, 0.5, 0.4911], ["Ga", 0.6667, 0.8333, 0.4911], ["Ga", 0.5, 0.0, 0.4911], ["Ga", 0.6667, 0.3333, 0.4911], ["Ga", 0.8333, 0.6667, 0.4911], ["Ga", 0.8333, 0.1667, 0.4911], ["N", 0.1667, 0.6667, 0.4773], ["N", 0.3333, 1.0, 0.4773], ["N", 0.1667, 0.1667, 0.4773], ["N", 0.3333, 0.5, 0.4773], ["N", 0.5, 0.8333, 0.4773], ["N", 0.5, 0.3333, 0.4773], ["N", 0.6667, 0.6667, 0.4773], ["N", 0.8333, 1.0, 0.4773], ["N", 0.6667, 0.1667, 0.4773], ["N", 0.8333, 0.5, 0.4773], ["N", 0.0, 0.8333, 0.4773], ["N", 1.0, 0.3333, 0.4773], ["Ga", 0.1667, 0.6667, 0.4353], ["Ga", 0.3333, 1.0, 0.4353], ["Ga", 0.1667, 0.1667, 0.4353], ["Ga", 0.3333, 0.5, 0.4353], ["Ga", 0.5, 0.8333, 0.4353], ["Ga", 0.5, 0.3333, 0.4353], ["Ga", 0.6667, 0.6667, 0.4353], ["Ga", 0.8333, 1.0, 0.4353], ["Ga", 0.6667, 0.1667, 0.4353], ["Ga", 0.8333, 0.5, 0.4353], ["Ga", 0.0, 0.8333, 0.4353], ["Ga", 1.0, 0.3333, 0.4353], ["N", 0.0, 0.5, 0.4215], ["N", 0.1667, 0.8333, 0.4215], ["N", 0.0, 0.0, 0.4215], ["N", 0.1667, 0.3333, 0.4215], ["N", 0.3333, 0.6667, 0.4215], ["N", 0.3333, 0.1667, 0.4215], ["N", 0.5, 0.5, 0.4215], ["N", 0.6667, 0.8333, 0.4215], ["N", 0.5, 0.0, 0.4215], ["N", 0.6667, 0.3333, 0.4215], ["N", 0.8333, 0.6667, 0.4215], ["N", 0.8333, 0.1667, 0.4215], ["Ga", 0.0, 0.5, 0.3795], ["Ga", 0.1667, 0.8333, 0.3795], ["Ga", 0.0, 0.0, 0.3795], ["Ga", 0.1667, 0.3333, 0.3795], ["Ga", 0.3333, 0.6667, 0.3795], ["Ga", 0.3333, 0.1667, 0.3795], ["Ga", 0.5, 0.5, 0.3795], ["Ga", 0.6667, 0.8333, 0.3795], ["Ga", 0.5, 0.0, 0.3795], ["Ga", 0.6667, 0.3333, 0.3795], ["Ga", 0.8333, 0.6667, 0.3795], ["Ga", 0.8333, 0.1667, 0.3795], ["N", 0.1667, 0.6667, 0.3658], ["N", 0.3333, 1.0, 0.3658], ["N", 0.1667, 0.1667, 0.3658], ["N", 0.3333, 0.5, 0.3658], ["N", 0.5, 0.8333, 0.3658], ["N", 0.5, 0.3333, 0.3658], ["N", 0.6667, 0.6667, 0.3658], ["N", 0.8333, 1.0, 0.3658], ["N", 0.6667, 0.1667, 0.3658], ["N", 0.8333, 0.5, 0.3658], ["N", 0.0, 0.8333, 0.3658], ["N", 1.0, 0.3333, 0.3658], ["H", 0.3333, 1.0, 0.3439], ["H", 0.1667, 0.1667, 0.3439], ["H", 0.3333, 0.5, 0.3439], ["H", 0.5, 0.8333, 0.3439], ["H", 0.6667, 0.6667, 0.3439], ["H", 0.6667, 0.1667, 0.3439], ["H", 0.8333, 0.5, 0.3439], ["H", 0.0, 0.8333, 0.3439], ["H", 1.0, 0.3333, 0.3439], ["Ga", 0.0029, 0.4935, 0.9965], ["Ga", 0.1647, 0.8375, 0.0], ["Ga", 0.9979, 0.0004, 0.0031], ["Ga", 0.1708, 0.3361, 0.0032], ["Ga", 0.3338, 0.6676, 0.0021], ["Ga", 0.3304, 0.1686, 0.9987], ["Ga", 0.4972, 0.4995, 0.0005], ["Ga", 0.6674, 0.837, 0.999], ["Ga", 0.4988, 0.0018, 0.997], ["Ga", 0.6574, 0.33, 0.9995], ["Ga", 0.8306, 0.665, 0.0068], ["Ga", 0.8323, 0.1677, 0.9998], ["N", 0.1623, 0.6665, 0.0125], ["N", 0.3337, 0.0025, 0.0131], ["N", 0.1656, 0.1655, 0.0151], ["N", 0.3374, 0.5058, 0.0162], ["N", 0.5023, 0.8386, 0.0135], ["N", 0.4963, 0.333, 0.0149], ["N", 0.6661, 0.6695, 0.0142], ["N", 0.8307, 0.0009, 0.0142], ["N", 0.6644, 0.1672, 0.0128], ["N", 0.8329, 0.4965, 0.0112], ["N", 0.9979, 0.8311, 0.0151], ["N", 0.9981, 0.3308, 0.0144], ["Ga", 0.1656, 0.6662, 0.0551], ["Ga", 0.3347, 0.0012, 0.055], ["Ga", 0.1679, 0.167, 0.0564], ["Ga", 0.3344, 0.5011, 0.0569], ["Ga", 0.5008, 0.8351, 0.0553], ["Ga", 0.4991, 0.3329, 0.0559], ["Ga", 0.6647, 0.6672, 0.0564], ["Ga", 0.8323, 0.0002, 0.0559], ["Ga", 0.6657, 0.1658, 0.055], ["Ga", 0.8336, 0.4973, 0.0555], ["Ga", 0.0015, 0.8342, 0.0571], ["Ga", 0.9993, 0.3328, 0.0558], ["N", 0.0, 0.5, 0.0695], ["N", 0.1667, 0.8333, 0.0695], ["N", 0.0, 0.0, 0.0695], ["N", 0.1667, 0.3333, 0.0695], ["N", 0.3333, 0.6667, 0.0695], ["N", 0.3333, 0.1667, 0.0695], ["N", 0.5, 0.5, 0.0695], ["N", 0.6667, 0.8333, 0.0695], ["N", 0.5, 0.0, 0.0695], ["N", 0.6667, 0.3333, 0.0695], ["N", 0.8333, 0.6667, 0.0695], ["N", 0.8333, 0.1667, 0.0695], ["Ga", 0.0, 0.5, 0.1116], ["Ga", 0.1667, 0.8333, 0.1116], ["Ga", 0.0, 0.0, 0.1116], ["Ga", 0.1667, 0.3333, 0.1116], ["Ga", 0.3333, 0.6667, 0.1116], ["Ga", 0.3333, 0.1667, 0.1116], ["Ga", 0.5, 0.5, 0.1116], ["Ga", 0.6667, 0.8333, 0.1116], ["Ga", 0.5, 0.0, 0.1116], ["Ga", 0.6667, 0.3333, 0.1116], ["Ga", 0.8333, 0.6667, 0.1116], ["Ga", 0.8333, 0.1667, 0.1116], ["N", 0.1667, 0.6667, 0.1253], ["N", 0.3333, 1.0, 0.1253], ["N", 0.1667, 0.1667, 0.1253], ["N", 0.3333, 0.5, 0.1253], ["N", 0.5, 0.8333, 0.1253], ["N", 0.5, 0.3333, 0.1253], ["N", 0.6667, 0.6667, 0.1253], ["N", 0.8333, 1.0, 0.1253], ["N", 0.6667, 0.1667, 0.1253], ["N", 0.8333, 0.5, 0.1253], ["N", 0.0, 0.8333, 0.1253], ["N", 1.0, 0.3333, 0.1253], ["Ga", 0.1667, 0.6667, 0.1674], ["Ga", 0.3333, 1.0, 0.1674], ["Ga", 0.1667, 0.1667, 0.1674], ["Ga", 0.3333, 0.5, 0.1674], ["Ga", 0.5, 0.8333, 0.1674], ["Ga", 0.5, 0.3333, 0.1674], ["Ga", 0.6667, 0.6667, 0.1674], ["Ga", 0.8333, 1.0, 0.1674], ["Ga", 0.6667, 0.1667, 0.1674], ["Ga", 0.8333, 0.5, 0.1674], ["Ga", 0.0, 0.8333, 0.1674], ["Ga", 1.0, 0.3333, 0.1674], ["N", 0.0, 0.5, 0.1811], ["N", 0.1667, 0.8333, 0.1811], ["N", 0.0, 0.0, 0.1811], ["N", 0.1667, 0.3333, 0.1811], ["N", 0.3333, 0.6667, 0.1811], ["N", 0.3333, 0.1667, 0.1811], ["N", 0.5, 0.5, 0.1811], ["N", 0.6667, 0.8333, 0.1811], ["N", 0.5, 0.0, 0.1811], ["N", 0.6667, 0.3333, 0.1811], ["N", 0.8333, 0.6667, 0.1811], ["N", 0.8333, 0.1667, 0.1811], ["Ga", 0.0, 0.5, 0.2231], ["Ga", 0.1667, 0.8333, 0.2231], ["Ga", 0.0, 0.0, 0.2231], ["Ga", 0.1667, 0.3333, 0.2231], ["Ga", 0.3333, 0.6667, 0.2231], ["Ga", 0.3333, 0.1667, 0.2231], ["Ga", 0.5, 0.5, 0.2231], ["Ga", 0.6667, 0.8333, 0.2231], ["Ga", 0.5, 0.0, 0.2231], ["Ga", 0.6667, 0.3333, 0.2231], ["Ga", 0.8333, 0.6667, 0.2231], ["Ga", 0.8333, 0.1667, 0.2231], ["N", 0.1667, 0.6667, 0.2369], ["N", 0.3333, 1.0, 0.2369], ["N", 0.1667, 0.1667, 0.2369], ["N", 0.3333, 0.5, 0.2369], ["N", 0.5, 0.8333, 0.2369], ["N", 0.5, 0.3333, 0.2369], ["N", 0.6667, 0.6667, 0.2369], ["N", 0.8333, 1.0, 0.2369], ["N", 0.6667, 0.1667, 0.2369], ["N", 0.8333, 0.5, 0.2369], ["N", 0.0, 0.8333, 0.2369], ["N", 1.0, 0.3333, 0.2369], ["H", 0.3333, 1.0, 0.2588], ["H", 0.1667, 0.1667, 0.2588], ["H", 0.3333, 0.5, 0.2588], ["H", 0.5, 0.8333, 0.2588], ["H", 0.6667, 0.6667, 0.2588], ["H", 0.6667, 0.1667, 0.2588], ["H", 0.8333, 0.5, 0.2588], ["H", 0.0, 0.8333, 0.2588], ["H", 1.0, 0.3333, 0.2588], ["O", 0.8166, 0.9334, 0.7458], ["O", 0.3579, 0.4571, 0.705], ["O", 0.6773, 0.903, 0.807], ["O", 0.0588, 0.106, 0.7665], ["O", 0.9699, 0.0099, 0.8222], ["Si", 0.8234, 0.4445, 0.6583], ["O", 0.9065, 0.0395, 0.6732], ["O", 0.5237, 0.1572, 0.6932], ["O", 0.9904, 0.9769, 0.9643], ["O", 0.2753, 0.9629, 0.9103], ["O", 0.8013, 0.1633, 0.6392], ["Si", 0.6196, 0.692, 0.8708], ["N", 0.895, 0.8439, 0.6345], ["O", 0.2521, 0.612, 0.7266], ["Si", 0.8177, 0.8838, 0.6608], ["O", 0.988, 0.4312, 0.7483], ["Zr", 0.4622, 0.4051, 0.6775], ["Si", 0.2251, 0.2263, 0.7741], ["Zr", 0.1155, 0.3873, 0.9342], ["O", 0.169, 0.8682, 0.9605], ["Si", 0.4933, 0.6962, 0.6554], ["O", 0.3146, 0.1589, 0.761], ["O", 0.1431, 0.643, 0.8594], ["O", 0.3547, 0.6921, 0.9628], ["O", 0.4833, 0.7256, 0.6912], ["O", 0.5663, 0.5328, 0.8602], ["O", 0.7079, 0.6158, 0.8053], ["O", 0.561, 0.9246, 0.7516], ["Zr", 0.6255, 0.3618, 0.8823], ["Zr", 0.8653, 0.0994, 0.8084], ["O", 0.3372, 0.2031, 0.6711], ["O", 0.7975, 0.331, 0.6841], ["Zr", 0.1541, 0.0422, 0.9374], ["Zr", 0.3063, 0.8199, 0.9381], ["O", 0.5007, 0.3529, 0.9134], ["O", 0.155, 0.6357, 0.9143], ["Zr", 0.5543, 0.9508, 0.8376], ["O", 0.7341, 0.0522, 0.9087], ["O", 0.9492, 0.8443, 0.7787], ["Si", 0.8314, 0.3415, 0.7608], ["O", 0.8755, 0.5985, 0.6709], ["O", 0.7605, 0.7884, 0.6913], ["N", 0.496, 0.549, 0.6462], ["Zr", 0.9549, 0.5165, 0.8896], ["Zr", 0.212, 0.4554, 0.8023], ["O", 0.9524, 0.9174, 0.9088], ["O", 0.0408, 0.6408, 0.7159], ["O", 0.0502, 0.386, 0.8857], ["O", 0.6516, 0.8378, 0.6463], ["O", 0.2221, 0.3671, 0.765], ["Zr", 0.1847, 0.754, 0.8237], ["Zr", 0.9603, 0.247, 0.6654], ["Si", 0.4854, 0.3392, 0.948], ["Si", 0.3927, 0.0912, 0.6696], ["O", 0.0098, 0.4533, 0.9588], ["Zr", 0.6609, 0.8963, 0.7194], ["O", 0.6079, 0.302, 0.9605], ["O", 0.2357, 0.9679, 0.8118], ["O", 0.7091, 0.0774, 0.7022], ["Si", 0.9267, 0.8149, 0.8822], ["O", 0.6747, 0.8329, 0.9589], ["N", 0.2729, 0.2652, 0.8104], ["Si", 0.9662, 0.9472, 0.7531], ["O", 0.5391, 0.406, 0.7796], ["O", 0.5493, 0.1054, 0.8092], ["Si", 0.0808, 0.5144, 0.7202], ["N", 0.7756, 0.364, 0.91], ["O", 0.8085, 0.1454, 0.9601], ["O", 0.8991, 0.6641, 0.8918], ["Si", 0.7061, 0.5182, 0.7773], ["Zr", 0.4848, 0.4366, 0.8188], ["Zr", 0.4966, 0.6515, 0.9384], ["O", 0.3153, 0.5123, 0.9134], ["O", 0.1173, 0.1995, 0.8673], ["Zr", 0.2976, 0.6377, 0.8836], ["O", 0.2883, 0.8905, 0.7539], ["Zr", 0.3808, 0.0437, 0.7818], ["O", 0.2575, 0.4719, 0.8496], ["O", 0.8217, 0.4232, 0.8549], ["O", 0.9878, 0.6843, 0.8178], ["Zr", 0.8094, 0.6429, 0.7068], ["O", 0.788, 0.7867, 0.861], ["N", 0.4264, 0.0851, 0.6347], ["O", 0.5397, 0.1385, 0.8916], ["O", 0.7526, 0.125, 0.8395], ["O", 0.6754, 0.3894, 0.642], ["N", 0.5157, 0.4987, 0.9605], ["O", 0.9542, 0.4499, 0.6411], ["O", 0.4896, 0.9986, 0.9563], ["Zr", 0.5147, 0.7756, 0.781], ["O", 0.5263, 0.7591, 0.8582], ["Zr", 0.8455, 0.0053, 0.9339], ["O", 0.3683, 0.7085, 0.6412], ["Si", 0.3756, 0.0325, 0.8824], ["O", 0.3276, 0.1309, 0.8671], ["O", 0.4073, 0.8381, 0.8068], ["Zr", 0.6734, 0.1699, 0.93], ["O", 0.1767, 0.6074, 0.7972], ["O", 0.1226, 0.3028, 0.6418], ["O", 0.7699, 0.6086, 0.7488], ["O", 0.6282, 0.7011, 0.9051], ["O", 0.0472, 0.8827, 0.8575], ["Si", 0.679, 0.2065, 0.7036], ["Zr", 0.7284, 0.2985, 0.8209], ["O", 0.2809, 0.9436, 0.6854], ["Zr", 0.1739, 0.0962, 0.84], ["O", 0.5702, 0.3216, 0.8374], ["Si", 0.3901, 0.604, 0.717], ["O", 0.3754, 0.9153, 0.8602], ["O", 0.7093, 0.2666, 0.7365], ["O", 0.5099, 0.6758, 0.7419], ["O", 0.0575, 0.4045, 0.6962], ["O", 0.8293, 0.2221, 0.7823], ["O", 0.0259, 0.3022, 0.8268], ["O", 0.2133, 0.376, 0.9661], ["N", 0.7869, 0.4257, 0.7851], ["O", 0.0477, 0.1735, 0.9284], ["Si", 0.1069, 0.3336, 0.8588], ["O", 0.4292, 0.7926, 0.9099], ["Zr", 0.8934, 0.7889, 0.8183], ["Zr", 0.176, 0.8482, 0.7195], ["O", 0.0264, 0.8987, 0.7258], ["O", 0.6322, 0.4764, 0.7006], ["O", 0.4271, 0.5808, 0.8025], ["N", 0.3271, 0.1924, 0.9578]]}, "structure_after_r2scan": {"lattice_angstrom": [[9.567, 5.524, 0.0], [-9.567, 5.524, 0.0], [0.0, 0.0, 46.557]], "sites_fractional": [["Ga", 0.9941, 0.4941, 0.6021], ["Ga", 0.1678, 0.8323, 0.5939], ["Ga", 0.9936, 0.9856, 0.6045], ["Ga", 0.1627, 0.326, 0.603], ["Ga", 0.3363, 0.6691, 0.6027], ["Ga", 0.3427, 0.1531, 0.6058], ["Ga", 0.4981, 0.5041, 0.6058], ["Ga", 0.6683, 0.84, 0.6021], ["Ga", 0.4943, 0.0111, 0.6049], ["Ga", 0.6664, 0.3414, 0.6042], ["Ga", 0.8396, 0.6905, 0.605], ["Ga", 0.8288, 0.1692, 0.6009], ["N", 0.1656, 0.6619, 0.59], ["N", 0.331, 0.9946, 0.5847], ["N", 0.1688, 0.1563, 0.5922], ["N", 0.3303, 0.4982, 0.5898], ["N", 0.502, 0.8435, 0.5901], ["N", 0.4961, 0.3354, 0.5913], ["N", 0.664, 0.6699, 0.5897], ["N", 0.835, 0.0027, 0.5889], ["N", 0.6624, 0.1738, 0.5888], ["N", 0.8341, 0.5125, 0.5904], ["N", 0.0046, 0.833, 0.5854], ["N", 0.9998, 0.333, 0.5875], ["Ga", 0.1665, 0.664, 0.5464], ["Ga", 0.3348, 0.0014, 0.5446], ["Ga", 0.1673, 0.1638, 0.5488], ["Ga", 0.3332, 0.4989, 0.5477], ["Ga", 0.501, 0.8364, 0.5477], ["Ga", 0.4993, 0.3338, 0.5484], ["Ga", 0.6661, 0.6664, 0.5476], ["Ga", 0.8338, 0.0004, 0.547], ["Ga", 0.6655, 0.1677, 0.5473], ["Ga", 0.8328, 0.5023, 0.548], ["Ga", 0.9987, 0.8332, 0.5449], ["Ga", 0.0002, 0.3329, 0.5465], ["N", 0.0, 0.5, 0.5331], ["N", 0.1667, 0.8333, 0.5331], ["N", 0.0, 0.0, 0.5331], ["N", 0.1667, 0.3333, 0.5331], ["N", 0.3333, 0.6667, 0.5331], ["N", 0.3333, 0.1667, 0.5331], ["N", 0.5, 0.5, 0.5331], ["N", 0.6667, 0.8333, 0.5331], ["N", 0.5, 0.0, 0.5331], ["N", 0.6667, 0.3333, 0.5331], ["N", 0.8333, 0.6667, 0.5331], ["N", 0.8333, 0.1667, 0.5331], ["Ga", 0.0, 0.5, 0.4911], ["Ga", 0.1667, 0.8333, 0.4911], ["Ga", 0.0, 0.0, 0.4911], ["Ga", 0.1667, 0.3333, 0.4911], ["Ga", 0.3333, 0.6667, 0.4911], ["Ga", 0.3333, 0.1667, 0.4911], ["Ga", 0.5, 0.5, 0.4911], ["Ga", 0.6667, 0.8333, 0.4911], ["Ga", 0.5, 0.0, 0.4911], ["Ga", 0.6667, 0.3333, 0.4911], ["Ga", 0.8333, 0.6667, 0.4911], ["Ga", 0.8333, 0.1667, 0.4911], ["N", 0.1667, 0.6667, 0.4773], ["N", 0.3333, 1.0, 0.4773], ["N", 0.1667, 0.1667, 0.4773], ["N", 0.3333, 0.5, 0.4773], ["N", 0.5, 0.8333, 0.4773], ["N", 0.5, 0.3333, 0.4773], ["N", 0.6667, 0.6667, 0.4773], ["N", 0.8333, 1.0, 0.4773], ["N", 0.6667, 0.1667, 0.4773], ["N", 0.8333, 0.5, 0.4773], ["N", 0.0, 0.8333, 0.4773], ["N", 1.0, 0.3333, 0.4773], ["Ga", 0.1667, 0.6667, 0.4353], ["Ga", 0.3333, 1.0, 0.4353], ["Ga", 0.1667, 0.1667, 0.4353], ["Ga", 0.3333, 0.5, 0.4353], ["Ga", 0.5, 0.8333, 0.4353], ["Ga", 0.5, 0.3333, 0.4353], ["Ga", 0.6667, 0.6667, 0.4353], ["Ga", 0.8333, 1.0, 0.4353], ["Ga", 0.6667, 0.1667, 0.4353], ["Ga", 0.8333, 0.5, 0.4353], ["Ga", 0.0, 0.8333, 0.4353], ["Ga", 1.0, 0.3333, 0.4353], ["N", 0.0, 0.5, 0.4215], ["N", 0.1667, 0.8333, 0.4215], ["N", 0.0, 0.0, 0.4215], ["N", 0.1667, 0.3333, 0.4215], ["N", 0.3333, 0.6667, 0.4215], ["N", 0.3333, 0.1667, 0.4215], ["N", 0.5, 0.5, 0.4215], ["N", 0.6667, 0.8333, 0.4215], ["N", 0.5, 0.0, 0.4215], ["N", 0.6667, 0.3333, 0.4215], ["N", 0.8333, 0.6667, 0.4215], ["N", 0.8333, 0.1667, 0.4215], ["Ga", 0.0, 0.5, 0.3795], ["Ga", 0.1667, 0.8333, 0.3795], ["Ga", 0.0, 0.0, 0.3795], ["Ga", 0.1667, 0.3333, 0.3795], ["Ga", 0.3333, 0.6667, 0.3795], ["Ga", 0.3333, 0.1667, 0.3795], ["Ga", 0.5, 0.5, 0.3795], ["Ga", 0.6667, 0.8333, 0.3795], ["Ga", 0.5, 0.0, 0.3795], ["Ga", 0.6667, 0.3333, 0.3795], ["Ga", 0.8333, 0.6667, 0.3795], ["Ga", 0.8333, 0.1667, 0.3795], ["N", 0.1667, 0.6667, 0.3658], ["N", 0.3333, 1.0, 0.3658], ["N", 0.1667, 0.1667, 0.3658], ["N", 0.3333, 0.5, 0.3658], ["N", 0.5, 0.8333, 0.3658], ["N", 0.5, 0.3333, 0.3658], ["N", 0.6667, 0.6667, 0.3658], ["N", 0.8333, 1.0, 0.3658], ["N", 0.6667, 0.1667, 0.3658], ["N", 0.8333, 0.5, 0.3658], ["N", 0.0, 0.8333, 0.3658], ["N", 1.0, 0.3333, 0.3658], ["H", 0.3333, 1.0, 0.3439], ["H", 0.1667, 0.1667, 0.3439], ["H", 0.3333, 0.5, 0.3439], ["H", 0.5, 0.8333, 0.3439], ["H", 0.6667, 0.6667, 0.3439], ["H", 0.6667, 0.1667, 0.3439], ["H", 0.8333, 0.5, 0.3439], ["H", 0.0, 0.8333, 0.3439], ["H", 1.0, 0.3333, 0.3439], ["Ga", 0.0044, 0.4925, 0.9964], ["Ga", 0.1673, 0.8339, 0.0006], ["Ga", 0.0005, 0.0003, 0.0018], ["Ga", 0.1712, 0.3338, 0.0022], ["Ga", 0.3369, 0.6649, 0.002], ["Ga", 0.332, 0.1668, 0.9982], ["Ga", 0.4987, 0.4964, 0.9998], ["Ga", 0.6689, 0.8352, 0.9985], ["Ga", 0.5005, 0.0001, 0.9972], ["Ga", 0.6596, 0.328, 0.9993], ["Ga", 0.8312, 0.6635, 0.0062], ["Ga", 0.8328, 0.1653, 0.9998], ["N", 0.1655, 0.6645, 0.0126], ["N", 0.3348, 0.0006, 0.0131], ["N", 0.1675, 0.164, 0.0147], ["N", 0.3382, 0.5022, 0.0157], ["N", 0.5039, 0.8369, 0.0134], ["N", 0.4978, 0.3305, 0.0145], ["N", 0.6665, 0.6673, 0.0141], ["N", 0.8332, 0.9989, 0.0138], ["N", 0.6655, 0.1655, 0.013], ["N", 0.8344, 0.4956, 0.0112], ["N", 0.9996, 0.8305, 0.0143], ["N", 0.9996, 0.3293, 0.014], ["Ga", 0.1662, 0.6659, 0.0551], ["Ga", 0.3349, 0.0014, 0.055], ["Ga", 0.1679, 0.1669, 0.056], ["Ga", 0.3343, 0.5004, 0.0566], ["Ga", 0.5011, 0.835, 0.0552], ["Ga", 0.499, 0.3326, 0.0557], ["Ga", 0.6646, 0.6669, 0.0562], ["Ga", 0.8328, 0.9999, 0.0556], ["Ga", 0.6658, 0.1656, 0.0551], ["Ga", 0.8337, 0.4972, 0.0554], ["Ga", 0.0014, 0.8343, 0.0566], ["Ga", 0.9997, 0.3325, 0.0555], ["N", 0.0, 0.5, 0.0695], ["N", 0.1667, 0.8333, 0.0695], ["N", 0.0, 0.0, 0.0695], ["N", 0.1667, 0.3333, 0.0695], ["N", 0.3333, 0.6667, 0.0695], ["N", 0.3333, 0.1667, 0.0695], ["N", 0.5, 0.5, 0.0695], ["N", 0.6667, 0.8333, 0.0695], ["N", 0.5, 0.0, 0.0695], ["N", 0.6667, 0.3333, 0.0695], ["N", 0.8333, 0.6667, 0.0695], ["N", 0.8333, 0.1667, 0.0695], ["Ga", 0.0, 0.5, 0.1116], ["Ga", 0.1667, 0.8333, 0.1116], ["Ga", 0.0, 0.0, 0.1116], ["Ga", 0.1667, 0.3333, 0.1116], ["Ga", 0.3333, 0.6667, 0.1116], ["Ga", 0.3333, 0.1667, 0.1116], ["Ga", 0.5, 0.5, 0.1116], ["Ga", 0.6667, 0.8333, 0.1116], ["Ga", 0.5, 0.0, 0.1116], ["Ga", 0.6667, 0.3333, 0.1116], ["Ga", 0.8333, 0.6667, 0.1116], ["Ga", 0.8333, 0.1667, 0.1116], ["N", 0.1667, 0.6667, 0.1253], ["N", 0.3333, 1.0, 0.1253], ["N", 0.1667, 0.1667, 0.1253], ["N", 0.3333, 0.5, 0.1253], ["N", 0.5, 0.8333, 0.1253], ["N", 0.5, 0.3333, 0.1253], ["N", 0.6667, 0.6667, 0.1253], ["N", 0.8333, 1.0, 0.1253], ["N", 0.6667, 0.1667, 0.1253], ["N", 0.8333, 0.5, 0.1253], ["N", 0.0, 0.8333, 0.1253], ["N", 1.0, 0.3333, 0.1253], ["Ga", 0.1667, 0.6667, 0.1674], ["Ga", 0.3333, 1.0, 0.1674], ["Ga", 0.1667, 0.1667, 0.1674], ["Ga", 0.3333, 0.5, 0.1674], ["Ga", 0.5, 0.8333, 0.1674], ["Ga", 0.5, 0.3333, 0.1674], ["Ga", 0.6667, 0.6667, 0.1674], ["Ga", 0.8333, 1.0, 0.1674], ["Ga", 0.6667, 0.1667, 0.1674], ["Ga", 0.8333, 0.5, 0.1674], ["Ga", 0.0, 0.8333, 0.1674], ["Ga", 1.0, 0.3333, 0.1674], ["N", 0.0, 0.5, 0.1811], ["N", 0.1667, 0.8333, 0.1811], ["N", 0.0, 0.0, 0.1811], ["N", 0.1667, 0.3333, 0.1811], ["N", 0.3333, 0.6667, 0.1811], ["N", 0.3333, 0.1667, 0.1811], ["N", 0.5, 0.5, 0.1811], ["N", 0.6667, 0.8333, 0.1811], ["N", 0.5, 0.0, 0.1811], ["N", 0.6667, 0.3333, 0.1811], ["N", 0.8333, 0.6667, 0.1811], ["N", 0.8333, 0.1667, 0.1811], ["Ga", 0.0, 0.5, 0.2231], ["Ga", 0.1667, 0.8333, 0.2231], ["Ga", 0.0, 0.0, 0.2231], ["Ga", 0.1667, 0.3333, 0.2231], ["Ga", 0.3333, 0.6667, 0.2231], ["Ga", 0.3333, 0.1667, 0.2231], ["Ga", 0.5, 0.5, 0.2231], ["Ga", 0.6667, 0.8333, 0.2231], ["Ga", 0.5, 0.0, 0.2231], ["Ga", 0.6667, 0.3333, 0.2231], ["Ga", 0.8333, 0.6667, 0.2231], ["Ga", 0.8333, 0.1667, 0.2231], ["N", 0.1667, 0.6667, 0.2369], ["N", 0.3333, 1.0, 0.2369], ["N", 0.1667, 0.1667, 0.2369], ["N", 0.3333, 0.5, 0.2369], ["N", 0.5, 0.8333, 0.2369], ["N", 0.5, 0.3333, 0.2369], ["N", 0.6667, 0.6667, 0.2369], ["N", 0.8333, 1.0, 0.2369], ["N", 0.6667, 0.1667, 0.2369], ["N", 0.8333, 0.5, 0.2369], ["N", 0.0, 0.8333, 0.2369], ["N", 1.0, 0.3333, 0.2369], ["H", 0.3333, 1.0, 0.2588], ["H", 0.1667, 0.1667, 0.2588], ["H", 0.3333, 0.5, 0.2588], ["H", 0.5, 0.8333, 0.2588], ["H", 0.6667, 0.6667, 0.2588], ["H", 0.6667, 0.1667, 0.2588], ["H", 0.8333, 0.5, 0.2588], ["H", 0.0, 0.8333, 0.2588], ["H", 1.0, 0.3333, 0.2588], ["O", 0.8685, 0.9964, 0.7338], ["O", 0.3885, 0.4531, 0.7054], ["O", 0.6823, 0.8916, 0.8094], ["O", 0.0886, 0.1034, 0.7687], ["O", 0.9925, 0.0134, 0.8249], ["Si", 0.8345, 0.4482, 0.6595], ["O", 0.8947, 0.0343, 0.6731], ["O", 0.5319, 0.1941, 0.6919], ["O", 0.0048, 0.9876, 0.9625], ["O", 0.2864, 0.9485, 0.9099], ["O", 0.8053, 0.1686, 0.639], ["Si", 0.6371, 0.6885, 0.8711], ["N", 0.8998, 0.8429, 0.6344], ["O", 0.2717, 0.5952, 0.7285], ["Si", 0.8186, 0.8779, 0.6606], ["O", 0.0018, 0.4239, 0.747], ["Zr", 0.4888, 0.3988, 0.6772], ["Si", 0.2554, 0.2272, 0.774], ["Zr", 0.1295, 0.4018, 0.9336], ["O", 0.1735, 0.8565, 0.9604], ["Si", 0.4965, 0.686, 0.6558], ["O", 0.3431, 0.1592, 0.7602], ["O", 0.1534, 0.6469, 0.8572], ["O", 0.3587, 0.6773, 0.9624], ["O", 0.4907, 0.7178, 0.691], ["O", 0.5852, 0.5295, 0.8605], ["O", 0.7352, 0.6045, 0.8076], ["O", 0.601, 0.9326, 0.7539], ["Zr", 0.6343, 0.3564, 0.8817], ["Zr", 0.8763, 0.0797, 0.8064], ["O", 0.3345, 0.2053, 0.6684], ["O", 0.8063, 0.3285, 0.6842], ["Zr", 0.1685, 0.0154, 0.9381], ["Zr", 0.3207, 0.8102, 0.9381], ["O", 0.5084, 0.3464, 0.9128], ["O", 0.167, 0.6288, 0.9134], ["Zr", 0.5742, 0.9495, 0.8386], ["O", 0.7303, 0.0421, 0.9087], ["O", 0.8746, 0.8753, 0.7795], ["Si", 0.8475, 0.3298, 0.7603], ["O", 0.8936, 0.601, 0.6734], ["O", 0.7685, 0.7846, 0.6913], ["N", 0.504, 0.5411, 0.6467], ["Zr", 0.9663, 0.5167, 0.8895], ["Zr", 0.2311, 0.4525, 0.8013], ["O", 0.9849, 0.933, 0.9063], ["O", 0.0766, 0.6477, 0.7165], ["O", 0.0698, 0.3954, 0.8835], ["O", 0.6529, 0.8289, 0.646], ["O", 0.2485, 0.3649, 0.7643], ["Zr", 0.2018, 0.7586, 0.8215], ["Zr", 0.9648, 0.2464, 0.665], ["Si", 0.49, 0.3322, 0.9473], ["Si", 0.3941, 0.0968, 0.6696], ["O", 0.0183, 0.4609, 0.9586], ["Zr", 0.6777, 0.9049, 0.7177], ["O", 0.6143, 0.2975, 0.9601], ["O", 0.2671, 0.9805, 0.8118], ["O", 0.6706, 0.0605, 0.699], ["Si", 0.949, 0.8177, 0.8812], ["O", 0.6778, 0.8263, 0.9589], ["N", 0.3, 0.2667, 0.8101], ["Si", 0.9708, 0.9631, 0.7523], ["O", 0.5641, 0.4092, 0.7791], ["O", 0.5758, 0.1052, 0.8102], ["Si", 0.103, 0.5124, 0.7202], ["N", 0.785, 0.3595, 0.9088], ["O", 0.8034, 0.1373, 0.9606], ["O", 0.9206, 0.6711, 0.8937], ["Si", 0.7329, 0.5138, 0.7783], ["Zr", 0.5097, 0.4367, 0.8184], ["Zr", 0.5122, 0.6498, 0.9376], ["O", 0.3315, 0.5146, 0.9115], ["O", 0.1461, 0.2093, 0.8669], ["Zr", 0.3089, 0.6356, 0.8816], ["O", 0.3208, 0.8902, 0.7547], ["Zr", 0.4114, 0.0475, 0.7825], ["O", 0.2737, 0.4757, 0.848], ["O", 0.8416, 0.435, 0.8542], ["O", 0.0279, 0.7312, 0.8035], ["Zr", 0.8264, 0.6483, 0.7087], ["O", 0.8062, 0.7846, 0.8607], ["N", 0.427, 0.0811, 0.6351], ["O", 0.5503, 0.1328, 0.8916], ["O", 0.7753, 0.119, 0.8391], ["O", 0.6849, 0.3969, 0.6434], ["N", 0.5197, 0.4913, 0.9599], ["O", 0.9599, 0.4518, 0.6408], ["O", 0.4906, 0.9899, 0.9568], ["Zr", 0.5243, 0.7724, 0.7812], ["O", 0.5405, 0.7522, 0.859], ["Zr", 0.8601, 0.0143, 0.9323], ["O", 0.3712, 0.6972, 0.6414], ["Si", 0.3884, 0.0234, 0.8823], ["O", 0.3401, 0.1232, 0.868], ["O", 0.4218, 0.843, 0.807], ["Zr", 0.6804, 0.1672, 0.9302], ["O", 0.2012, 0.6086, 0.7965], ["O", 0.121, 0.2951, 0.6408], ["O", 0.8056, 0.6132, 0.7514], ["O", 0.649, 0.6996, 0.9054], ["O", 0.0619, 0.869, 0.8548], ["Si", 0.6778, 0.2089, 0.703], ["Zr", 0.7556, 0.2945, 0.8222], ["O", 0.2957, 0.9564, 0.6888], ["Zr", 0.1961, 0.0998, 0.8399], ["O", 0.5904, 0.3164, 0.837], ["Si", 0.4126, 0.5975, 0.7175], ["O", 0.3901, 0.9078, 0.8604], ["O", 0.721, 0.2591, 0.7364], ["O", 0.5348, 0.6822, 0.7415], ["O", 0.0732, 0.4072, 0.6947], ["O", 0.8498, 0.2098, 0.7807], ["O", 0.0439, 0.2996, 0.8254], ["O", 0.2131, 0.3625, 0.9649], ["N", 0.8061, 0.4133, 0.7855], ["O", 0.0236, 0.194, 0.9252], ["Si", 0.1242, 0.3355, 0.8575], ["O", 0.4413, 0.7895, 0.9097], ["Zr", 0.9063, 0.7944, 0.8169], ["Zr", 0.1944, 0.8525, 0.7229], ["O", 0.0318, 0.8827, 0.7326], ["O", 0.654, 0.4825, 0.7033], ["O", 0.4483, 0.5786, 0.8019], ["N", 0.3337, 0.1813, 0.9568]]}, "definitions": "The barrier for holes is the channel's valence edge less the insulator's, and that for electrons is the insulator's conduction edge less the channel's. By our own rule, the glass's valence edge passes over one filled level for every 20 anions, which in oxides usually puts it 0.2 to 0.7 eV under the highest, and with nitrogen can put it further. Its conduction edge passes over up to as many empty levels that are spread over fewer than ten atoms.", "run_times": ["r²SCAN and HSE06 on the channel's crystal (4 atoms): 11 s on 16 vCPUs (Intel Xeon).", "melt, quench and vibrations of the glass with PET-MAD, 6 runs (102 atoms): 2,587 to 2,703 s each on 4 vCPUs (AMD EPYC).", "r²SCAN relaxation of the glass in the DFT code, 6 runs (102 atoms): 166 to 780 s each on 16 vCPUs (AMD EPYC, Intel Xeon).", "levels of the glass in the DFT code, once with HSE06 and twice with dielectric-dependent PBE0, 6 runs (102 atoms): 200 to 334 s each on 16 vCPUs (AMD EPYC, Intel Xeon).", "melt and quench of the insulator on the channel with PET-MAD, 10 runs (293 atoms): 1,430 to 2,795 s each on 16 vCPUs (AMD EPYC, Intel Xeon).", "r²SCAN relaxation of the stack in the DFT code, 10 runs (383 atoms): 269 to 546 s each on 16 vCPUs (AMD EPYC, Intel Xeon)."]}